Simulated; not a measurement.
{"formula": "C22H30O6S2", "space_group": "P-1", "property": "refractive index and optical absorption", "method": {"name": "r²SCAN+rVV10 by independent particles, moved to HSE06's gap, without excitons, local fields, phonons or spin–orbit coupling", "program": "dft", "known_error": "In our tests on three crystals of molecules or rare-gas atoms the refractive index was 6 to 9% too high, partly because their relaxed cells are denser than the measured ones."}, "notes": ["Local fields, which are strong in a molecule or a molecular ion, would lower the index most along its bonds, and can halve the birefringence, though they hardly changed a carbonate's.", "The onsets rest on HSE06's gap, which is too narrow in such crystals, and leave out excitons, which lower a real edge and so take back much of that error, or reverse it. In our two tests, that gap lay 0.3 and 0.4 eV above the measured edge of absorption.", "Coordinates of k are in the reciprocal axes of the conventional cell."], "caution": "The crystal's structure or ground state is in some doubt; see the notes after the results.", "structure": {"cell": {"a": 5.565, "b": 10.116, "c": 10.813, "alpha": 62.08, "beta": 85.21, "gamma": 77.13}, "sites": [["C", "2i", 0.0014, 0.188, 0.4754], ["C", "2i", 0.0676, 0.3624, 0.9942], ["C", "2i", 0.0619, 0.6945, 0.4702], ["C", "2i", 0.1386, 0.6093, 0.9315], ["C", "2i", 0.1546, 0.8629, 0.8707], ["C", "2i", 0.2129, 0.4712, 0.9235], ["C", "2i", 0.226, 0.2053, 0.383], ["C", "2i", 0.2627, 0.7372, 0.8598], ["C", "2i", 0.2731, 0.7227, 0.3684], ["C", "2i", 0.3455, 0.6042, 0.3153], ["C", "2i", 0.4683, 0.3494, 0.7985], ["H", "2i", 0.0325, 0.073, 0.5646], ["H", "2i", 0.101, 0.3023, 0.5827], ["H", "2i", 0.1072, 0.579, 0.5587], ["H", "2i", 0.1588, 0.8031, 0.5828], ["H", "2i", 0.2013, 0.3206, 0.2947], ["H", "2i", 0.1823, 0.5941, 0.2733], ["H", "2i", 0.2123, 0.9699, 0.8343], ["H", "2i", 0.2211, 0.8361, 0.2791], ["H", "2i", 0.2609, 0.1236, 0.3408], ["H", "2i", 0.2974, 0.3447, 0.759], ["H", "2i", 0.3912, 0.1867, 0.4421], ["H", "2i", 0.4306, 0.7277, 0.8039], ["H", "2i", 0.4221, 0.4913, 0.4006], ["H", "2i", 0.4341, 0.7261, 0.4182], ["H", "2i", 0.4582, 0.7625, 0.1142], ["O", "2i", 0.0664, 0.1582, 0.8996], ["O", "2i", 0.3321, 0.0774, 0.1053], ["O", "2i", 0.4135, 0.4631, 0.8476], ["S", "2i", 0.1068, 0.1675, 0.0253]], "relaxed_in": "r²SCAN+rVV10", "starting_structure": "a measured one from the Crystallography Open Database"}, "values": {"refractive_index_at_long_wavelengths": 1.76, "electronic_permittivity": 3.11, "refractive_index_at_589_nm": 1.86, "refractive_index_at_589_nm_by_polarisation": {"at 39° from c": 1.61, "at 41° from a": 1.82, "at 15° from b": 2.14}, "birefringence_at_long_wavelengths": 0.32, "birefringence_at_589_nm": 0.537, "abbe_number": 4.9, "onset_of_direct_absorption_at_1_per_μm_eV": 2.78, "onset_above_band_gap_eV": 0.07, "onset_of_direct_absorption_at_10_per_μm_eV": 2.79, "direct_absorption_at_589_nm_per_μm": 0, "efficiency_of_an_ideal_solar_cell_0.5_μm_thick_by_direct_absorption_percent": 4.7}, "ground_state": {"method": "r²SCAN+rVV10", "program": "dft", "energy_above_hull_meV_per_atom": 197, "magnetic_order": "none"}, "notes_on_the_results": {"notes": ["Every transition is moved up by 0.72 eV, which makes the least direct gap 2.78 eV, as in HSE06. The band gap in HSE06 is 2.71 eV, and without phonons nothing is absorbed between the two.", "The transition across r²SCAN+rVV10's least direct gap, at the zone-boundary point k = (0, 0.5, 0.5), is weak: its Kane energy 2|p|²/m is 0.67 eV, as a mean over polarisations. The first transition at that point whose mean Kane energy is 1 eV or more lies 2.88 eV higher. But absorption is strong just above that gap, so the transition across the least direct gap doesn't describe the edge.", "Some polarisation reaches 1 per μm at 2.78 eV, but from 3.12 to 3.60 eV none does, and only at 5.08 eV do they all. The first polarisation lies at 20° from b and the last at 36° from a, 63° apart. In between, the strongest absorption falls back to 0.00 per μm, at 3.20 eV.", "Up to 10 eV, the mean ε₂, smoothed by 0.1 eV, has 5 peaks, of which the lowest in energy and the most prominent are 3.4 at 2.9 eV, 2.3 at 4.8 eV, 2.1 at 5.6 eV and 0.93 at 6.8 eV.", "The mean indices, the absorption, its onsets and the efficiency are from n and k averaged over the three principal polarisations, whose permittivities are the eigenvalues of the complex tensor. The electronic permittivity is the mean of those eigenvalues in the static limit, and so needn't be the mean index squared.", "Sunlight (AM1.5G) offers 3.9 mA/cm² above the band gap of 2.71 eV, of which a film 500 nm thick on a mirror, with no reflection at its front, absorbs 2.2 by direct transitions. With only the radiative loss of a perfect absorber with that gap, a film's efficiency would be 4.7%.", "At photon energies where a polarisation has a negative ε₁ and an ε₂ under 0.05, it reflects light and hardly absorbs it, so its k counts as zero in the absorption, the onsets and the efficiency. That holds for a uniform film, and for these smeared lines, which have no far tails. Lines with tails could absorb much of that light, and so could a film of very fine grains, unless all three ε₁ are negative. Counting that k would raise the efficiency from 4.7 to 5.5%.", "The remaining notes are on the crystal's structure and ground state.", "Its volume ends 7% smaller than in the measured structure from which it began. The calculation leaves out thermal and zero-point expansion.", "In our tests on crystals of molecules, so narrow a gap in r²SCAN+rVV10 was typically 25 to 40% narrower than HSE06's, which may itself be too narrow."]}, "run_times": {"this_property": ["HSE06 single point with band energies (60 atoms, 24 k-points, bands at 4 k-points): 27 s on 32 vCPUs (Intel Xeon).", "r²SCAN+rVV10 single point with independent-particle optics (60 atoms, 45 k-points, 218 bands, k·p interpolation between the k-points): 39 s on 16 vCPUs (AMD EPYC).", "r²SCAN+rVV10 single point with independent-particle optics (60 atoms, 45 k-points, 1 k-point for the optics, 76 empty bands): 33 s on 16 vCPUs (AMD EPYC).", "Together these used 34 vCPU-minutes."]}}